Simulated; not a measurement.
{"formula": "CaBi2F8", "space_group": "I4/mmm", "property": "electric field gradients and quadrupole couplings", "method": {"name": "r²SCAN", "program": "dft", "known_error": "In our tests on 74 crystals, 83 quadrupole couplings of various elements lay typically 10% from the measured ones, and within 25% four times in five, though small ones can be far off."}, "notes": ["The gradients are for atoms at rest. Vzz is the tensor's principal value of largest size. A coupling is the size of eQVzz/h, for the isotope's tabulated quadrupole moment Q (Stone, IAEA, INDC(NDS)-0833, 2021, and for Bi arXiv:2503.19488). The gradients are calculated with harder PAW data than usual, which can change the gradients at elements other than Bi by about a tenth.", "Spin–orbit coupling is left out, which can move the gradients at and beside Bi. In our tests it moved some heavy elements' by next to nothing, and Bi's in Bi₂Se₃ by over half.", "The remaining notes are on the crystal's structure and ground state.", "Without spin–orbit coupling, the gap in r²SCAN of a compound of Pb, Bi or Po can be far wider than the real one, as it is in PbTe and Bi₂Te₃.", "With spin–orbit coupling a gap in r²SCAN is usually too narrow, so it needn't be nearer the real one than the gap without."], "caution": "Some of these results are doubtful; see the notes after them.", "structure": {"cell": {"a": 5.586, "c": 11.094}, "sites": [["Ca", "2a", 0, 0, 0], ["Bi", "4d", 0, 0.5, 0.25], ["F", "16m", 0.2358, 0.2358, 0.1317]], "relaxed_in": "r²SCAN", "starting_structure": "a calculated one, made by putting other elements into a structure from the Materials Project or the Crystallography Open Database and relaxing it with the learned potential PET-OMat"}, "values": {"sites": {"Ca": {"Vzz_1e21_V_per_m2": -1.31, "asymmetry": 0.0, "isotope": "43Ca", "quadrupole_coupling_size_MHz": 1.29, "highest_NQR_line_MHz": 0.277}, "Bi": {"Vzz_1e21_V_per_m2": 7.62, "asymmetry": 0.0, "Vzz_axis": "along c", "isotope": "209Bi", "quadrupole_coupling_size_MHz": 77.7, "highest_NQR_line_MHz": 13.0}, "F": {"Vzz_1e21_V_per_m2": -4.87, "asymmetry": 0.94}}}, "ground_state": {"method": "r²SCAN", "program": "dft", "energy_above_hull_meV_per_atom": 72, "magnetic_order": "none"}, "notes_on_the_results": {"notes": ["By Löwdin's projections, Bi's p orbital along the axis of Vzz holds 0.38 electrons, and the two across it 0.42 each on average. These counts move charge from anions to cations, so they compare only between sites with like neighbours, and to about 0.03 electron. In our tests an imbalance of under 0.2 electron followed the gradient poorly.", "Where the asymmetry is near 1, Vzz's sign and axis say little."]}, "run_times": {"this_property": ["r²SCAN single point with electric field gradients (11 atoms, 245 k-points, 800 eV cutoff): 16 s on 4 vCPUs (AMD EPYC).", "r²SCAN single point (11 atoms, 245 k-points): 10 s on 4 vCPUs (AMD EPYC).", "Together these used 1.7 vCPU-minutes."]}}